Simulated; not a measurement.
{"series": "Defects on B's site in BP, at a charge of +1, as scatterers of heat", "what_changes": "the guest", "about": "These values are gathered from the members' own records, and the series may have further members that aren't given here. A pair of members is compared in the methods that have both. The methods disagree on it if two put it in opposite orders, each by more than any stated margin, and it's otherwise too close to tell if one is within that margin. Signs are counted likewise. A percentage is null where the mean size is within the margin. Agreement between methods doesn't show that they're right.", "quantities": [{"quantity": "the thermal resistivity that 1e20 defects per cm³ add at 300 K, in m K/kW", "methods_and_checks": ["Each value is from VASP's force constants in that method, our T-matrix for one defect, and phono3py's Boltzmann equation, with our own sum over the three lowest branches. HSE06 and PBEsol take part of their force constants from r²SCAN, so the three aren't independent. Scattering by free carriers is left out, and for dopants that give them the measured added resistivity is typically four times r²SCAN's. For other impurities r²SCAN's is typically off by a factor of 1.6, either way. Both missed our pass mark of 1.5. Defects nearly always lower the conductivity, so the tally of signs says little here."], "members": [{"member": "C", "r²SCAN": 0.126, "HSE06": 0.14, "PBEsol": 0.135}, {"member": "Na", "note": "It's rough in r²SCAN, for a reason that its own record gives. In r²SCAN the guest has moved 0.7 Å off the site of the B that it replaces, so it isn't a plain substitution.", "r²SCAN": 5.85}, {"member": "Si", "r²SCAN": 1.44, "HSE06": 1.49, "PBEsol": 1.63}, {"member": "Ti", "note": "In r²SCAN the guest has moved 0.8 Å off the site of the B that it replaces, so it isn't a plain substitution.", "r²SCAN": 5.0, "HSE06": 4.77, "PBEsol": 5.01}, {"member": "Cr", "r²SCAN": 4.9, "HSE06": 4.82, "PBEsol": 5.06}, {"member": "Co", "note": "It's rough in every method, for a reason that its own record gives.", "r²SCAN": 7.72, "HSE06": 7.92, "PBEsol": 7.77}, {"member": "Ni", "note": "It's rough in r²SCAN, for a reason that its own record gives.", "r²SCAN": 7.03}, {"member": "Ge", "r²SCAN": 4.04, "HSE06": 3.79, "PBEsol": 4.03}, {"member": "As", "r²SCAN": 4.98, "HSE06": 4.62, "PBEsol": 4.74}, {"member": "Zr", "note": "In r²SCAN the guest has moved 0.9 Å off the site of the B that it replaces, so it isn't a plain substitution.", "r²SCAN": 6.37, "HSE06": 6.04, "PBEsol": 6.46}, {"member": "Mo", "r²SCAN": 5.89, "HSE06": 5.65, "PBEsol": 6.02}, {"member": "Ru", "r²SCAN": 4.8, "HSE06": 4.49, "PBEsol": 4.73}, {"member": "Sn", "r²SCAN": 5.29, "HSE06": 4.84, "PBEsol": 5.11}, {"member": "Sb", "r²SCAN": 5.43, "HSE06": 5.12, "PBEsol": 5.31}, {"member": "La", "note": "It's rough in every method, for a reason that its own record gives. In r²SCAN the guest has moved 0.7 Å off the site of the B that it replaces, so it isn't a plain substitution.", "r²SCAN": 8.48, "HSE06": 7.95, "PBEsol": 8.28}, {"member": "Hf", "note": "In r²SCAN the guest has moved 0.9 Å off the site of the B that it replaces, so it isn't a plain substitution.", "r²SCAN": 8.06, "HSE06": 7.66, "PBEsol": 8.08}, {"member": "W", "r²SCAN": 7.11, "HSE06": 6.8, "PBEsol": 7.15}], "agreement": {"all methods": {"on_each_member's_sign": {"agree": 15, "disagree": 0}, "on_each_pair's_order": {"agree": 102, "disagree": 3}}, "HSE06 against r²SCAN": {"on_each_member's_sign": {"agree": 15, "disagree": 0}, "on_each_pair's_order": {"agree": 102, "disagree": 3}, "mean_difference": -0.236, "mean_absolute_difference_as_percent_of_the_mean_size": 5.1, "mean_absolute_difference_in_changes_between_members_as_percent_of_their_mean_size": 8.9}, "PBEsol against r²SCAN": {"on_each_member's_sign": {"agree": 15, "disagree": 0}, "on_each_pair's_order": {"agree": 103, "disagree": 2}, "mean_difference": -0.00807, "mean_absolute_difference_as_percent_of_the_mean_size": 1.9, "mean_absolute_difference_in_changes_between_members_as_percent_of_their_mean_size": 6.1}}}, {"quantity": "the fall in the conductivity, as a mean over directions, at 300 K with 1e20 defects per cm³, in per cent", "methods_and_checks": ["Each value is from VASP's force constants in that method, our T-matrix for one defect, and phono3py's Boltzmann equation, with our own sum over the three lowest branches. HSE06 and PBEsol take part of their force constants from r²SCAN, so the three aren't independent. Scattering by free carriers is left out, and for dopants that give them the measured added resistivity is typically four times r²SCAN's. For other impurities r²SCAN's is typically off by a factor of 1.6, either way. Both missed our pass mark of 1.5. Defects nearly always lower the conductivity, so the tally of signs says little here."], "members": [{"member": "C", "r²SCAN": 5.4, "HSE06": 6.7, "PBEsol": 6.0}, {"member": "Na", "note": "It's rough in r²SCAN, for a reason that its own record gives. In r²SCAN the guest has moved 0.7 Å off the site of the B that it replaces, so it isn't a plain substitution.", "r²SCAN": 72.6}, {"member": "Si", "r²SCAN": 39.3, "HSE06": 43.4, "PBEsol": 43.7}, {"member": "Ti", "note": "In r²SCAN the guest has moved 0.8 Å off the site of the B that it replaces, so it isn't a plain substitution.", "r²SCAN": 69.3, "HSE06": 71.0, "PBEsol": 70.4}, {"member": "Cr", "r²SCAN": 68.9, "HSE06": 71.2, "PBEsol": 70.6}, {"member": "Co", "note": "It's rough in every method, for a reason that its own record gives.", "r²SCAN": 77.7, "HSE06": 80.2, "PBEsol": 78.7}, {"member": "Ni", "note": "It's rough in r²SCAN, for a reason that its own record gives.", "r²SCAN": 76.0}, {"member": "Ge", "r²SCAN": 64.6, "HSE06": 66.1, "PBEsol": 65.7}, {"member": "As", "r²SCAN": 69.2, "HSE06": 70.3, "PBEsol": 69.2}, {"member": "Zr", "note": "In r²SCAN the guest has moved 0.9 Å off the site of the B that it replaces, so it isn't a plain substitution.", "r²SCAN": 74.2, "HSE06": 75.6, "PBEsol": 75.4}, {"member": "Mo", "r²SCAN": 72.7, "HSE06": 74.3, "PBEsol": 74.1}, {"member": "Ru", "r²SCAN": 68.4, "HSE06": 69.7, "PBEsol": 69.2}, {"member": "Sn", "r²SCAN": 70.5, "HSE06": 71.3, "PBEsol": 70.8}, {"member": "Sb", "r²SCAN": 71.0, "HSE06": 72.4, "PBEsol": 71.6}, {"member": "La", "note": "It's rough in every method, for a reason that its own record gives. In r²SCAN the guest has moved 0.7 Å off the site of the B that it replaces, so it isn't a plain substitution.", "r²SCAN": 79.3, "HSE06": 80.3, "PBEsol": 79.7}, {"member": "Hf", "note": "In r²SCAN the guest has moved 0.9 Å off the site of the B that it replaces, so it isn't a plain substitution.", "r²SCAN": 78.4, "HSE06": 79.7, "PBEsol": 79.3}, {"member": "W", "r²SCAN": 76.3, "HSE06": 77.7, "PBEsol": 77.3}], "agreement": {"margin": 1.0, "all methods": {"on_each_member's_sign": {"agree": 15, "disagree": 0}, "on_each_pair's_order": {"agree": 91, "disagree": 0, "too_close_to_tell": 14}}, "HSE06 against r²SCAN": {"on_each_member's_sign": {"agree": 15, "disagree": 0}, "on_each_pair's_order": {"agree": 92, "disagree": 0, "too_close_to_tell": 13}, "mean_difference": 1.65, "mean_absolute_difference_as_percent_of_the_mean_size": 2.5, "mean_absolute_difference_in_changes_between_members_as_percent_of_their_mean_size": 4.7}, "PBEsol against r²SCAN": {"on_each_member's_sign": {"agree": 15, "disagree": 0}, "on_each_pair's_order": {"agree": 92, "disagree": 0, "too_close_to_tell": 13}, "mean_difference": 1.1, "mean_absolute_difference_as_percent_of_the_mean_size": 1.7, "mean_absolute_difference_in_changes_between_members_as_percent_of_their_mean_size": 5.6}}}, {"quantity": "the guest's mean stiffness against being moved alone, as a change in per cent from that of the atom that it replaces", "methods_and_checks": ["Each value is from VASP's force constants in that method, our T-matrix for one defect, and phono3py's Boltzmann equation, with our own sum over the three lowest branches. HSE06 and PBEsol take part of their force constants from r²SCAN, so the three aren't independent. Scattering by free carriers is left out, and for dopants that give them the measured added resistivity is typically four times r²SCAN's. For other impurities r²SCAN's is typically off by a factor of 1.6, either way. Both missed our pass mark of 1.5."], "members": [{"member": "C", "r²SCAN": -4.0, "HSE06": 0.0, "PBEsol": -4.0}, {"member": "Na", "note": "It's rough in r²SCAN, for a reason that its own record gives. In r²SCAN the guest has moved 0.7 Å off the site of the B that it replaces, so it isn't a plain substitution.", "r²SCAN": -59.0}, {"member": "Si", "r²SCAN": 18.0, "HSE06": 15.0, "PBEsol": 13.0}, {"member": "Ti", "note": "In r²SCAN the guest has moved 0.8 Å off the site of the B that it replaces, so it isn't a plain substitution.", "r²SCAN": 0.0, "HSE06": -4.0, "PBEsol": -5.0}, {"member": "Cr", "r²SCAN": -2.0, "HSE06": -10.0, "PBEsol": -4.0}, {"member": "Co", "note": "It's rough in every method, for a reason that its own record gives.", "r²SCAN": 3.0, "HSE06": -7.0, "PBEsol": 3.0}, {"member": "Ni", "note": "It's rough in r²SCAN, for a reason that its own record gives.", "r²SCAN": -6.0}, {"member": "Ge", "r²SCAN": 17.0, "HSE06": 13.0, "PBEsol": 11.0}, {"member": "As", "r²SCAN": 0.0, "HSE06": 0.0, "PBEsol": -2.0}, {"member": "Zr", "note": "In r²SCAN the guest has moved 0.9 Å off the site of the B that it replaces, so it isn't a plain substitution.", "r²SCAN": 17.0, "HSE06": 13.0, "PBEsol": 13.0}, {"member": "Mo", "r²SCAN": 13.0, "HSE06": 6.0, "PBEsol": 10.0}, {"member": "Ru", "r²SCAN": 36.0, "HSE06": 29.0, "PBEsol": 33.0}, {"member": "Sn", "r²SCAN": 16.0, "HSE06": 11.0, "PBEsol": 10.0}, {"member": "Sb", "r²SCAN": 10.0, "HSE06": 8.0, "PBEsol": 6.0}, {"member": "La", "note": "It's rough in every method, for a reason that its own record gives. In r²SCAN the guest has moved 0.7 Å off the site of the B that it replaces, so it isn't a plain substitution.", "r²SCAN": -18.0, "HSE06": -21.0, "PBEsol": -20.0}, {"member": "Hf", "note": "In r²SCAN the guest has moved 0.9 Å off the site of the B that it replaces, so it isn't a plain substitution.", "r²SCAN": 20.0, "HSE06": 16.0, "PBEsol": 16.0}, {"member": "W", "r²SCAN": 36.0, "HSE06": 28.0, "PBEsol": 32.0}], "agreement": {"margin": 2.0, "all methods": {"on_each_member's_sign": {"agree": 10, "disagree": 1, "too_close_to_tell": 4}, "on_each_pair's_order": {"agree": 85, "disagree": 4, "too_close_to_tell": 16}}, "HSE06 against r²SCAN": {"on_each_member's_sign": {"agree": 10, "disagree": 1, "too_close_to_tell": 4}, "on_each_pair's_order": {"agree": 87, "disagree": 4, "too_close_to_tell": 14}, "mean_difference": -4.33, "mean_absolute_difference_as_percent_of_the_mean_size": 34.8, "mean_absolute_difference_in_changes_between_members_as_percent_of_their_mean_size": 23.3}, "PBEsol against r²SCAN": {"on_each_member's_sign": {"agree": 12, "disagree": 0, "too_close_to_tell": 3}, "on_each_pair's_order": {"agree": 89, "disagree": 0, "too_close_to_tell": 16}, "mean_difference": -3.33, "mean_absolute_difference_as_percent_of_the_mean_size": 23.8, "mean_absolute_difference_in_changes_between_members_as_percent_of_their_mean_size": 12.9}}}]}